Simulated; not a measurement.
{"formula": "VCoAs", "space_group": "Pnma", "property": "relaxed structure and formation energy", "method": {"name": "r²SCAN", "program": "dft", "known_error": "On compounds other than oxides and halides in our tests, it missed measured formation enthalpies by 0.06 eV per atom and volumes by 1.6% on average. Its competing phases and elements may have used one too. Put on one zero, their energies agreed within 0.13 meV per atom in nine of ten, but about one magnetic run in fifty ended in another state."}, "notes": ["A learned potential took the relaxation's first steps, and DFT finished it. No distortion of lower symmetry was looked for, except any that an order of spins or orbitals brings, so the crystal may be unstable against one.", "The hull is built from a list of measured and predicted phases of these elements, in the same method. Most of those were relaxed by a learned potential and then loosely by DFT, which in a few left the potential's cell as it was.", "In our tests the cohesive energies of 22 transition metals missed by 0.4 eV per atom on average, and a compound carries its elements' errors in proportion.", "The formation energy is relative to bcc V, ferromagnetic fcc Co (lower in r²SCAN than its usual form) and black As (not its usual form).", "The relaxed crystal is itself among the listed phases, one from the Materials Project.", "r²SCAN puts the magnetic metals Cr, Fe and Co too low in energy beside many of their compounds, so one that has been made can seem unstable, most of all where that element is among its competing phases. In our tests, the formation energies of CoSb, Co₂P, Zr₂Co, HfCo₂, FeGe, FeSi and Cr₃Si lay about 0.1 to 0.2 eV per atom above measured ones, but those of Pt's alloys with Cr or Fe (CrPt₃, FePt, FePt₃ and Fe₃Pt) lay about as far below.", "r²SCAN can choose the wrong magnetic order, or give one to a crystal that really has none."], "caution": "Some of these results are doubtful; see the notes after them.", "structure": {"cell": {"a": 6.032, "b": 3.73, "c": 6.866}, "sites": [["V", "4c", 0.0241, 0.25, 0.1793], ["Co", "4c", 0.1406, 0.25, 0.5601], ["As", "4c", 0.2629, 0.25, 0.8767]], "relaxed_in": "r²SCAN", "before_relaxation": {"source": "a calculated one from the Materials Project", "space_group": "Pnma", "cell": {"a": 5.997, "b": 3.729, "c": 6.881}, "sites": [["V", "4c", 0.0263, 0.25, 0.1778], ["Co", "4c", 0.1417, 0.25, 0.5576], ["As", "4c", 0.2592, 0.25, 0.8756]]}}, "values": {"formation_energy_eV_per_atom": -0.444, "energy_above_hull_meV_per_atom": 0, "cohesive_energy_eV_per_atom": 4.53, "band_gap_eV": 0.23, "gap_is_direct": false, "least_direct_gap_eV": 0.37, "density_g_per_cm3": 7.95, "volume_Å3_per_atom": 12.87, "magnetic_order": "antiferromagnetic", "kind_of_order_is_decided_in_this_method": true, "net_moment_μB_per_formula_unit": 0.0, "dimensions_of_bonding": 3, "is_polar": false, "nearest_neighbours_Å": {"Co–As": 2.3, "V–As": 2.53}, "neighbours": {"V": "5 As (1 at 2.53, 2 at 2.57 and 2 at 2.64 Å), 6 Co at 2.71 to 2.87 Å and 4 V (2 at 3.10 and 2 at 3.17 Å) [1 more As at 3.43 Å]", "Co": "4 As (1 at 2.30 and 3 at 2.32 Å), 2 Co at 2.65 Å and 6 V at 2.71 to 2.87 Å [CoAs₄ tetrahedron, angles 98 to 116°]", "As": "4 Co (1 at 2.30 and 3 at 2.32 Å) and 5 V (1 at 2.53, 2 at 2.57 and 2 at 2.64 Å)"}, "lowest_mixture_of_other_formulas": [{"formula": "V4Co5As5", "space_group": "I-4", "share_of_atoms": 0.583, "formation_energy_eV_per_atom": -0.444, "structure_is_from": "OQMD"}, {"formula": "V4As3", "space_group": "C2/m", "share_of_atoms": 0.292, "formation_energy_eV_per_atom": -0.629, "structure_is_from": "the Materials Project"}, {"formula": "Co", "share_of_atoms": 0.125}], "energy_above_that_mixture_meV_per_atom": -1}, "notes_on_the_results": {"notes": ["Through its 5 As, V shares edges with 6 V and 6 Co, and corners with 8 V (V–As–V 134 to 140°) and 8 Co. Through its 4 As, Co shares edges with 6 V and 2 Co, and corners with 8 V and 8 Co (Co–As–Co 107 to 126°).", "Learned potentials relaxed some other structures of this formula and put them higher, and DFT didn't calculate them, so one may still be lower. The nearest are in space groups P-62m and F-43m, and are estimated to lie about 35 and 50 meV per atom higher.", "The band gap is indirect, from a point near k = (0, 0.15, 0) to a point near k = (0.44, 0.29, 0). The least direct gap lies at a point near k = (0, 0.12, 0). Here k is in the reciprocal axes of the conventional cell.", "Calculated moments can open a gap as narrow as this crystal's in one that is really a metal, as r²SCAN's do in TaSe₂, though a real gap may also be wider."]}, "run_times": {"relaxation_and_ground_state": ["The learned potential PET-OMat, first guess at the structure, which DFT may not use (12 atoms): 11 s on 4 vCPUs (Intel Xeon).", "r²SCAN single point (12 atoms, 60 k-points, spin-polarised): 60 s on 4 vCPUs (AMD EPYC).", "r²SCAN single point, 21 runs (spin-polarised, light settings): from 56 s (24 atoms, 160 k-points) to 5.4 min (12 atoms, 320 k-points) on 16 vCPUs (AMD EPYC), summing to 39 min.", "r²SCAN relaxation, 3 runs (spin-polarised): from 20 s (12 atoms, 240 k-points, 6 steps) to 53 s (24 atoms, 120 k-points, 8 steps) on 16 vCPUs (AMD EPYC), summing to 95 s.", "r²SCAN single point, 2 runs (12 atoms): 40 s (320 k-points, light settings) and 2.0 min (240 k-points, spin-polarised) on 4 vCPUs (AMD EPYC).", "r²SCAN single point, 32 runs (spin-polarised): from 12 s (12 atoms, 320 k-points, light settings) to 35 s (24 atoms, 160 k-points, light settings) on 16 vCPUs (AMD EPYC), summing to 14 min.", "r²SCAN single point with band energies, 2 runs (12 atoms, 240 k-points, spin-polarised): 23 s (bands at 30 k-points) and 38 s (bands at 162 k-points) on 16 vCPUs (AMD EPYC).", "Together these used 15 vCPU-hours."]}}